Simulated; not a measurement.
{"formula": "BiMn2Cl8", "space_group": "P-1", "property": "band gap", "method": {"name": "HSE06, without phonons or spin–orbit coupling, but for the values that name the coupling", "program": "dft", "known_error": "In our tests on 44 magnetic insulators of 3d metals, HSE06 missed the measured gap, mostly an edge of absorption, by 0.7 eV on average, and was usually too wide."}, "notes": ["Whether the gap is direct is judged in the zone of the magnetic cell, which is twice as large as the crystal's primitive cell and folds its bands.", "HSE06 can hold up moments and open a false gap in a compound that is really a metal, as many with one d electron or a mixed valence are.", "That is with the moments along c, and is only an estimate, since a magnet's band edges may be other states in the two methods.", "The remaining notes are on the crystal's structure and ground state.", "r²SCAN+U+rVV10 can choose the wrong magnetic order, or give one to a crystal that really has none."], "structure": {"cell": {"a": 3.784, "b": 8.884, "c": 8.976, "alpha": 91.03, "beta": 99.43, "gamma": 94}, "sites": [["Bi", "1a", 0, 0, 0], ["Mn", "2i", 0.2368, 0.3333, 0.4028], ["Cl", "2i", 0.102, 0.2803, 0.1379], ["Cl", "2i", 0.2318, 0.8232, 0.5295], ["Cl", "2i", 0.3327, 0.4639, 0.6508], ["Cl", "2i", 0.446, 0.1081, 0.8143]], "relaxed_in": "r²SCAN+U+rVV10 (U = 1.7 eV on Mn)", "starting_structure": "a calculated one from the Alexandria database"}, "values": {"band_gap_eV": 0.44, "gap_type": "direct", "least_direct_gap_eV": 0.44, "band_gap_with_spin_orbit_eV": 0.43, "sizes_of_the_largest_moments_within_atomic_spheres_μB": {"Mn": 4.14}}, "ground_state": {"method": "r²SCAN+U+rVV10", "program": "dft", "energy_above_hull_meV_per_atom": 58, "band_gap_eV": 0.08, "band_gap_with_spin_orbit_eV": 0.08, "magnetic_order": "antiferromagnetic"}, "notes_on_the_results": {"notes": ["The gap with spin–orbit coupling is HSE06's, less the 0.01 eV that the coupling takes from the gap in r²SCAN+U+rVV10 on this structure.", "The coupling changes the ground state's gap by at most a third, and on average narrows its direct gaps by under a third of the least one, so the bands are taken not to be inverted by it."]}, "run_times": {"this_property": ["HSE06 single point with band energies, 3 runs (22 atoms, 12 k-points, spin-polarised): from 91 s (bands at 7 k-points) to 2.3 min (bands at 10 k-points) on 16 vCPUs (Intel Xeon), summing to 5.4 min.", "PBEsol+U single point, 2 runs (22 atoms, 8 k-points, spin-polarised): 17 to 18 s each on 4 vCPUs (Intel Xeon).", "PBEsol+U search for the lowest filling of the orbitals (22 atoms, 8 k-points, spin-polarised, light settings): 26 s on 4 vCPUs (Intel Xeon).", "Together these used 90 vCPU-minutes."]}}